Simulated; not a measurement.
{"material": "amorphous Al₅₆Si₂₃Ca₂₁ oxide", "nominal_atomic_percent": {"Al": 22.31, "Ca": 8.37, "O": 60.16, "Si": 9.16}, "how_its_cells_were_made": "The learned potential PET-MAD-S 1.6 cooled 6 melts of about 98 atoms (starting temperature 3500 to 4300 K) at 78 to 95 K/ps, with its pressure corrected to DFT's, to 45% of their starting temperature, and then to 300 K in a few ps. VASP, in r²SCAN+rVV10 without spin, then relaxed each glass's atoms and volume at 0 K. Springs kept the hot anions from pairing. So fast a quench leaves more disorder than a real glass has, and the composition may really crystallise or unmix.", "cell": "Number 1 of 6. One cell's values scatter about the glass's.", "atoms_in_the_cell": {"Al": 22, "Ca": 8, "O": 59, "Si": 9}, "structure": {"method": "A learned potential's quench, last relaxed in r²SCAN+rVV10 by our DFT code.", "cubic_cell_side_angstrom": 10.756, "positions_angstrom": {"Al": [[10.7, 7.28, 8.46], [1.15, 5.21, 6.26], [4.97, 9.69, 2.41], [6.19, 7.38, 0.7], [7.15, 3.77, 0.05], [8.52, 8.66, 10.17], [3.32, 1.04, 3.22], [7.52, 10.27, 7.75], [0.25, 5.2, 3.25], [0.05, 4.1, 8.85], [4.19, 1.94, 5.66], [2.43, 6.77, 4.52], [2.82, 9.34, 4.54], [5.93, 5.53, 9.2], [9.87, 3.44, 0.97], [8.98, 5.81, 0.22], [5.42, 9.68, 9.93], [0.42, 1.87, 3.05], [0.59, 8.44, 5.81], [5.85, 1.24, 1.25], [1.08, 0.35, 5.68], [9.31, 10.25, 3.99]], "Ca": [[8.72, 6.34, 5.95], [9.55, 2.99, 5.7], [3.4, 6.1, 1.38], [4.0, 10.26, 7.35], [10.54, 10.64, 8.98], [1.03, 9.19, 1.93], [2.15, 1.78, 0.16], [5.74, 7.18, 4.12]], "O": [[1.48, 6.9, 6.01], [1.18, 8.46, 8.87], [1.84, 5.88, 3.09], [1.12, 3.5, 6.67], [5.45, 0.73, 5.7], [7.82, 2.44, 9.91], [2.25, 7.92, 0.52], [0.36, 1.69, 4.74], [2.85, 5.07, 5.36], [2.9, 0.51, 4.92], [10.12, 1.76, 0.48], [10.45, 9.99, 5.28], [5.5, 10.25, 0.81], [10.74, 3.53, 2.53], [9.59, 7.21, 9.93], [1.36, 2.87, 9.07], [7.68, 4.41, 5.63], [5.96, 9.51, 3.89], [3.55, 2.76, 4.16], [7.92, 7.14, 1.25], [1.35, 8.39, 4.04], [6.75, 8.47, 10.18], [1.88, 1.38, 2.31], [1.98, 9.55, 6.23], [9.99, 0.53, 2.63], [10.38, 4.6, 10.49], [9.36, 9.95, 0.37], [7.63, 1.01, 1.44], [0.4, 5.6, 8.0], [3.76, 9.22, 9.4], [5.06, 3.67, 5.74], [4.98, 0.93, 2.74], [5.45, 3.91, 9.67], [3.78, 7.89, 4.81], [6.07, 5.54, 7.44], [8.72, 9.4, 8.64], [10.07, 7.84, 6.91], [9.33, 8.8, 2.95], [1.6, 10.37, 10.51], [3.25, 3.94, 0.58], [9.99, 6.28, 2.23], [7.03, 9.49, 6.25], [3.24, 9.88, 2.86], [7.93, 0.44, 4.49], [5.9, 3.13, 1.19], [4.66, 5.27, 3.48], [5.97, 10.52, 8.54], [7.55, 5.34, 9.92], [9.39, 3.41, 8.01], [5.19, 7.89, 2.01], [5.13, 6.4, 10.49], [6.77, 2.93, 7.54], [8.39, 4.29, 1.22], [7.95, 6.86, 3.97], [0.93, 0.99, 7.34], [4.41, 1.64, 10.72], [10.55, 5.06, 4.97], [3.32, 1.97, 7.22], [8.5, 1.02, 7.68]], "Si": [[8.79, 7.3, 2.7], [6.43, 4.18, 6.58], [4.6, 3.25, 0.13], [9.13, 0.6, 1.16], [2.25, 8.93, 10.03], [8.1, 2.44, 8.34], [4.0, 4.3, 4.53], [6.58, 10.48, 5.03], [1.78, 2.36, 7.57]]}}, "density": {"method": "The volume that VASP's r²SCAN+rVV10 gave after the learned potential's quench.", "known_error": "It was 4% from the measured density (root mean square) in 45 oxide glasses and dense films.", "g_per_cm3": 2.82}, "thermal_conductivity": {"method": "Calculated by the harmonic theory of Allen and Feldman, in r²SCAN+rVV10 without spin, by our plane-wave PAW DFT code. That relaxed the cell's atoms again at its volume, to 0.003 eV/Å, and found its force constants by perturbation theory, at 500 eV and Γ. They were interpolated to 4×4×4 wavevectors, with the long-ranged forces of the Born charges. A mode's diffusivity sums its couplings to the others by the heat flux, and we gave that sum's delta function a Gaussian's standard deviation of 1.5 meV, which is four spacings of the lower half of the modes. The modes have Bose–Einstein statistics, and the structure is frozen at every temperature. Anharmonicity, the long free paths of sound waves, any electrons' heat and a film's interfaces are left out.", "known_error": "It usually reads low, and it failed its check on films. For about 55 bulk oxide glasses at room temperature, it gave a median 0.8 of the measured value, and 0.65 to 1.1 for eight in ten. About a quarter of those were measured as diffusivities, which we multiplied by our own heat capacities. For 19 oxide and nitride films the median was 0.8 too, but that range was 0.5 to 1.6, and it predicted the changes between one laboratory's films no better than assuming none. In–Zn and In–Ga–Zn oxides read 0.45 to 0.75, and no oxide of Hf or Zr could be checked. Other temperatures are nearly unchecked, and the cold values can be much lower still, as Si₃N₄'s was at 100 K.", "at_300_k_w_per_m_k": 1.06, "along_x_y_and_z_at_300_k_w_per_m_k": [1.04, 1.2, 0.94], "by_temperature_w_per_m_k": {"100 K": 0.485, "150 K": 0.709, "200 K": 0.867, "250 K": 0.979, "300 K": 1.06, "400 K": 1.16, "500 K": 1.22, "600 K": 1.26}}, "dielectric_response": {"method": "Perturbation theory in r²SCAN+rVV10 by our DFT code, on a shifted 2×2×2 mesh, with the ions' part from the harmonic modes at Γ. One soft mode can dominate that part in a cell.", "known_error": "These weren't themselves checked against measurements. In 356 oxide cells both constants were a median 2% above those of a method in VASP, whose static constant erred by about 25% against measured oxides. That one was 1.6 to 1.8 times too high for five of nine films with much La or Zr, and only 0.4 to 0.6 of the four highest measured constants, those of Nb₂O₅, SrTa₂O₆, LaLuO₃ and a bismuth borate.", "electronic_dielectric_constant": 2.62, "static_dielectric_constant": 7.76, "mean_born_charges_e": {"Al": 2.67, "Ca": 2.36, "O": -1.77, "Si": 3.0}}, "run_times": ["r²SCAN+rVV10 relaxation, perturbation theory with a field and Allen–Feldman sums in our DFT code (98 atoms): 401 s on 16 vCPUs (AMD EPYC)."]}